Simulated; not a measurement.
{"formula": "ScTi2Zn6", "space_group": "P6/mmm", "property": "relaxed structure and formation energy", "method": {"name": "r²SCAN", "program": "dft", "known_error": "On alloys and other crystals with few anions or none in our tests, it missed measured formation enthalpies by 0.05 eV per atom and volumes by 1.5% on average. Its competing phases and elements may have used any of our builds. Put on one zero, their energies agreed within 0.13 meV per atom in nine of ten, but about one magnetic run in fifty ended in another state."}, "notes": ["A learned potential took the relaxation's first steps, and DFT finished it. No distortion of lower symmetry was looked for, except any that an order of spins or orbitals brings, so the crystal may be unstable against one.", "The hull is built from a list of measured and predicted phases of these elements, in the same method. Most of those were relaxed by a learned potential and then loosely by DFT, which in a few left the potential's cell as it was.", "In our tests the cohesive energies of 22 transition metals missed by 0.4 eV per atom on average, and a compound carries its elements' errors in proportion.", "The states at the Fermi level are averaged over about 0.1 eV.", "The formation energy is relative to hcp Sc (ferromagnetic in r²SCAN, unlike the real metal; the moments lower that metal by about 40 meV per Sc atom), ω-Ti (lower in r²SCAN than its usual form) and hcp Zn.", "Our list of phases has no other structure of this formula, so none was compared.", "r²SCAN can give a metal moments that are too large, or that the real one lacks, and can choose the wrong order."], "structure": {"cell": {"a": 7.38, "c": 2.983}, "sites": [["Sc", "1a", 0, 0, 0], ["Ti", "2c", "1/3", "2/3", 0], ["Zn", "6k", 0.3366, 0, 0.5]], "relaxed_in": "r²SCAN", "before_relaxation": {"source": "a calculated one from the Alexandria database", "space_group": "P6/mmm", "cell": {"a": 7.483, "c": 2.962}, "sites": [["Sc", "1a", 0, 0, 0], ["Ti", "2c", "1/3", "2/3", 0], ["Zn", "6k", 0.337, 0, 0.5]]}}, "values": {"formation_energy_eV_per_atom": -0.282, "energy_above_hull_meV_per_atom": 47, "cohesive_energy_eV_per_atom": 2.75, "band_gap_eV": 0.0, "states_at_fermi_level_per_eV_per_atom": 0.53, "unenhanced_sommerfeld_coefficient_mJ_per_K2_per_mol_of_atoms": 1.25, "density_g_per_cm3": 6.29, "volume_Å3_per_atom": 15.63, "magnetic_order": "antiferromagnetic", "kind_of_order_is_decided_in_this_method": true, "net_moment_μB_per_formula_unit": 0.0, "dimensions_of_bonding": 3, "is_polar": false, "nearest_neighbours_Å": {"Zn–Zn": 2.41, "Ti–Zn": 2.87, "Sc–Zn": 2.9}, "neighbours": {"Sc": "12 Zn at 2.90 Å and 2 Sc at 2.98 Å", "Ti": "12 Zn at 2.87 Å and 2 Ti at 2.98 Å", "Zn": "5 Zn (1 at 2.41, 2 at 2.48 and 2 at 2.98 Å), 4 Ti at 2.87 Å and 2 Sc at 2.90 Å"}, "lowest_mixture_of_other_formulas": [{"formula": "TiZn2", "space_group": "P6_3/mmc", "share_of_atoms": 0.667, "formation_energy_eV_per_atom": -0.29, "structure_is_from": "the Materials Project"}, {"formula": "ScZn2", "space_group": "P6/mmm", "share_of_atoms": 0.333, "formation_energy_eV_per_atom": -0.407, "structure_is_by_analogy": true}], "energy_above_that_mixture_meV_per_atom": 47}, "run_times": {"relaxation_and_ground_state": ["The learned potential PET-MAD, first guess at the structure, which DFT may not use (9 atoms): 11 s on 4 vCPUs (AMD EPYC).", "r²SCAN single point, 10 runs (9 atoms): from 8 s (72 k-points, spin-polarised) to 35 s (833 k-points, spin-polarised) on 4 vCPUs (AMD EPYC), summing to 3.0 min.", "r²SCAN single point, 6 runs (spin-polarised, light settings): from 7 s (18 atoms, 189 k-points) to 17 s (18 atoms, 234 k-points) on 16 vCPUs (AMD EPYC), summing to 80 s.", "r²SCAN relaxation, 3 runs (9 atoms, spin-polarised): from 10 s (325 k-points, 5 steps) to 20 s (833 k-points, 4 steps) on 16 vCPUs (AMD EPYC), summing to 44 s.", "r²SCAN single point (18 atoms, 324 k-points, spin-polarised, light settings): 74 s on 16 vCPUs (AMD EPYC).", "r²SCAN single point with band energies (9 atoms, 833 k-points, bands at 156 k-points, spin-polarised): 22 s on 16 vCPUs (AMD EPYC).", "Together these used 71 vCPU-minutes."]}}